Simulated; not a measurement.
{"formula": "ZnBeS2", "space_group": "Pmc2_1", "property": "Seebeck coefficient against doping and temperature", "of": {"carriers": "electrons"}, "method": {"name": "Boltzmann equation at a constant relaxation time, on r²SCAN's bands with spin–orbit coupling", "program": "The DFT code and BoltzTraP2 26.3.1", "known_error": "In our only tests with gaps over 1 eV in r²SCAN, on three oxides and TiCoSb, whose gaps reach 2.2 eV, it fell short of all 14 measured coefficients, typically by a third."}, "notes": ["BoltzTraP2 interpolated the bands from 369 k-points that symmetry leaves distinct, and misses further points near the edges by about 1 meV.", "Each mass is that of one parabolic band with as many electrons and the same conductivity or Seebeck coefficient.", "The values without an axis are for grains of all orientations side by side.", "While one sign of carrier conducts, the coefficient depends on how the relaxation time changes with energy, and not on its length. The second set of values has scattering in proportion to the density of states, which in doped crystals missed measurements by more, nearly always falling short, and sometimes had the wrong sign.", "Doping only moves the Fermi level in the static crystal's bands, which is crude at 10²¹ per cm³. Phonon drag and polarons are left out, and whether the crystal can be so doped or so heated isn't calculated.", "The remaining notes are on the crystal's structure and ground state.", "The gap in r²SCAN is typically 20 to 30% too narrow, by our tests."], "values": {"net_doping_per_cm3": [1e+18, 1e+19, 1e+20, 1e+21], "seebeck_coefficient_microvolt_per_K": {"300 K": [-490, -297, -128, -51], "600 K": [-599, -402, -216, -97], "900 K": [-673, -476, -285, -137]}, "seebeck_coefficient_with_scattering_by_density_of_states_microvolt_per_K": {"300 K": [-405, -220, -81, -16], "600 K": [-518, -322, -142, -32], "900 K": [-581, -383, -194, -57]}, "seebeck_coefficient_by_axis_microvolt_per_K": {"a": {"300 K": [-484, -292, -130, -66], "600 K": [-616, -420, -240, -123], "900 K": [-709, -511, -322, -169]}, "b": {"300 K": [-480, -288, -122, -46], "600 K": [-590, -393, -209, -90], "900 K": [-663, -465, -275, -129]}, "c": {"300 K": [-513, -316, -133, -46], "600 K": [-601, -403, -212, -82], "900 K": [-662, -464, -271, -118]}}, "conductivity_over_relaxation_time_1e18_per_ohm_m_s": {"300 K": [0.065, 0.65, 6.2, 48], "600 K": [0.059, 0.59, 5.7, 47], "900 K": [0.054, 0.54, 5.2, 45]}, "conductivity_over_relaxation_time_by_axis_1e18_per_ohm_m_s": {"a": {"300 K": [0.038, 0.38, 3.5, 38], "600 K": [0.036, 0.36, 3.5, 39], "900 K": [0.037, 0.37, 3.7, 40]}, "b": {"300 K": [0.1, 0.99, 8.9, 62], "600 K": [0.085, 0.85, 8.0, 61], "900 K": [0.074, 0.73, 7.1, 58]}, "c": {"300 K": [0.057, 0.58, 6.2, 44], "600 K": [0.057, 0.57, 5.6, 42], "900 K": [0.051, 0.5, 4.9, 39]}}, "fermi_level_above_the_conduction_band_bottom_eV": {"300 K": [-0.07, -0.01, 0.08, 0.28], "600 K": [-0.22, -0.1, 0.04, 0.26], "900 K": [-0.39, -0.21, -0.02, 0.24]}, "conductivity_mass_in_electron_masses": {"300 K": [0.43, 0.43, 0.45, 0.59], "600 K": [0.48, 0.48, 0.49, 0.6], "900 K": [0.53, 0.53, 0.54, 0.62]}, "seebeck_mass_in_electron_masses": {"300 K": [0.98, 0.99, 1.1, 1.7], "600 K": [1.1, 1.1, 1.2, 1.7], "900 K": [1.3, 1.3, 1.4, 1.8]}, "highest_power_factor_over_relaxation_time_1e10_W_per_m_K2_s": {"300 K": 13, "600 K": 44, "900 K": 86}, "doping_at_that_power_factor_per_cm3": {"300 K": 1e+21, "600 K": 1e+21, "900 K": 1e+21}, "seebeck_coefficient_at_that_power_factor_microvolt_per_K": {"300 K": -51, "600 K": -97, "900 K": -137}, "with_a_coefficient_of_at_least_100_microvolt_per_K": {"highest_power_factor_over_relaxation_time_1e10_W_per_m_K2_s": {"300 K": 10, "600 K": 43}, "doping_at_that_power_factor_per_cm3": {"300 K": 1e+20, "600 K": 9e+20}, "seebeck_coefficient_at_that_power_factor_microvolt_per_K": {"300 K": -128, "600 K": -101}}, "gap_of_these_bands_eV": 3.7}, "structure": {"cell": {"a": 3.6, "b": 6.298, "c": 5.957}, "sites": [["Zn", "2a", 0, 0.1714, 0], ["Be", "2b", 0.5, 0.34, 0.4966], ["S", "2a", 0, 0.1832, 0.3898], ["S", "2b", 0.5, 0.3544, 0.8529]], "relaxed_in": "r²SCAN", "starting_structure": "a calculated one from the Alexandria database"}, "ground_state": {"method": "r²SCAN", "program": "dft", "energy_above_hull_meV_per_atom": 26, "magnetic_order": "none"}, "notes_on_the_results": {"notes": ["The bands have a gap of 3.70 eV, against a gap of 3.70 eV without spin–orbit coupling.", "Within 0.3 eV of their bottom, the conduction bands have minima at the zone-boundary point k = (0.5, 0.5, 0) (one valley), at a point near k = (0.5, 0.5, 0.35) (2 valleys, 0.02 eV higher), at Γ (one valley, 0.18 eV higher), at a point near k = (0, 0, 0.37) (2 valleys, 0.20 eV higher) and further off at other points. Here k is in the reciprocal axes of the conventional cell. Valleys with a barrier of under 15 meV between them count as one.", "The highest power factor is sought among the dopings of 10¹⁷ to 10²¹ per cm³ that give the coefficient the carriers' own sign, and leave the Fermi level within 0.5 eV of the gap. At 300, 600 and 900 K it is still rising at one of those limits. At 300 and 600 K its coefficient is under 100 μV/K in size, so the carriers' own conduction of heat would leave a poor thermoelectric."]}, "run_times": {"this_property": ["r²SCAN+SOC single point with band energies, 3 runs (8 atoms, 72 k-points): from 5 s (bands at 63 k-points) to 8 s (bands at 160 k-points) on 16 vCPUs (AMD EPYC), summing to 20 s.", "BoltzTraP2, band interpolation and Boltzmann transport (8 atoms, 18 bands, 369 irreducible k-points): 6 s on 4 vCPUs (AMD EPYC).", "BoltzTraP2, band interpolation and search for valleys (8 atoms, 18 bands, 369 irreducible k-points): 3 s on 4 vCPUs (AMD EPYC).", "Together these used 5.9 vCPU-minutes."]}}